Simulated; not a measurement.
{"formula": "Be4Si2O7(OH)2", "space_group": "Cmc2_1", "property": "Pockels effect", "method": {"name": "r²SCAN perturbation theory for χ⁽²⁾, the Raman tensors, the Born charges and the vibrations at Γ, in a clamped cell at 0 K and at low optical frequency", "program": "The DFT code for χ⁽²⁾, the Raman tensors and the refractive indices for the vibrations, the Born charges and the clamped permittivity for the crystal's structure, with our own scripts for combining those by Veithen, Gonze and Ghosez's formula", "known_error": "In our tests on ten bulk crystals with gaps over 1.5 eV in r²SCAN, a main entry was typically 16% from the measured one and 0.6 to 1.3 times it, but three or four times off against films of AlN and GaN, and other entries were rougher."}, "notes": ["r is in Voigt's notation, with x, y and z along a, b and c. Symmetry gives the entries that aren't listed, and all change sign in the inverted crystal.", "Each largest value is over all polarisations of the light and directions of the field. The field's sense, which isn't given, is the one that makes r positive, and its parts' signs follow that.", "A field E changes the refractive index n by −n³rE/2.", "The groups that contain hydrogen are held in one orientation here. In a real crystal such groups often turn or are disordered, which can average their share of the effect away.", "The remaining notes are on the crystal's structure and ground state.", "The gap in r²SCAN is typically 20 to 30% too narrow, by our tests."], "values": {"largest_r_pm_per_V": 0.94, "largest_n3r_pm_per_V": 3.97, "largest_n3r_over_the_permittivity_along_the_field_pm_per_V": 0.74, "of_the_largest_r": {"light_polarised": "along c", "field": "along c", "electrons_part_pm_per_V": 0.09, "ions_part_pm_per_V": 0.84, "clamped_permittivity_along_the_field": 5.34, "vibrations_that_give_most": [{"frequency_cm-1": 931, "part_pm_per_V": 0.3, "kinetic_energy": "64% on O and 35% on Si"}, {"frequency_cm-1": 208, "part_pm_per_V": 0.23, "kinetic_energy": "88% on O"}, {"frequency_cm-1": 722, "part_pm_per_V": 0.23, "kinetic_energy": "58% on Be and 34% on O"}]}, "r_pm_per_V": {"r33": 0.94, "r23": 0.57, "r13": 0.34, "r42": 0.21, "r51": 0.06}, "electrons_parts_pm_per_V": {"r33": 0.09, "r23": 0.25, "r13": 0.08, "r42": 0.24, "r51": 0.08}, "ions_parts_pm_per_V": {"r33": 0.84, "r23": 0.33, "r13": 0.26, "r42": -0.03, "r51": -0.02}, "refractive_indices_for_light_polarised": {"along a": 1.592, "along b": 1.609, "along c": 1.618}}, "measured": ["Measured: refractive index 1.602 (bertrandite, at 589 nm).", "Measured: refractive index 1.6 (bertrandite, at 589 nm)."], "structure": {"cell": {"a": 8.703, "b": 15.224, "c": 4.564}, "sites": [["Be", "8b", 0.1723, 0.0528, 0], ["Be", "8b", 0.1737, 0.2797, 0.4949], ["H", "4a", 0, 0.1336, 0.7932], ["H", "4a", 0, 0.1997, 0.2804], ["Si", "8b", 0.1749, 0.3859, 0.9966], ["O", "4a", 0, 0.089, 0.9438], ["O", "4a", 0, 0.2439, 0.433], ["O", "4a", 0, 0.4159, 0.9345], ["O", "8b", 0.2065, 0.2905, 0.8448], ["O", "8b", 0.2085, 0.0429, 0.3499], ["O", "8b", 0.2098, 0.3757, 0.345]], "relaxed_in": "r²SCAN", "starting_structure": "a measured one from the Crystallography Open Database"}, "ground_state": {"method": "r²SCAN", "program": "dft", "energy_above_hull_meV_per_atom": 0, "magnetic_order": "none"}, "notes_on_the_results": {"notes": ["The electrons' response keeps r²SCAN's own gap, which is about 6.7 eV on its k-mesh, though a mesh can miss the band edges. The cell is clamped, as above its acoustic resonances, so the part that a piezoelectric strain adds is left out.", "The product n³r is largest for about the same light and field as r.", "The ratio of n³r to the clamped permittivity along the field is largest for about the same light and field as r.", "The structure was relaxed with older ones. The vibrations and the Born charges have the older ones too."]}, "run_times": {"this_property": ["r²SCAN DFPT Γ-point phonons, permittivity and Born charges with their ground state (34 atoms, 32 k-points, further k-points of its own for the field's response): 64 s on 16 vCPUs (AMD EPYC).", "r²SCAN DFPT Raman tensors and χ⁽²⁾ with their ground state (34 atoms, 16 k-points, further k-points of its own for the field's response): 4.2 min on 16 vCPUs (Intel Xeon).", "Together these used 84 vCPU-minutes."]}}